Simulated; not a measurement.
{"formula": "BaGeF6", "space_group": "R-3m", "property": "elastic stiffness", "method": {"name": "r²SCAN, from the stresses under strains of about 1% with the atoms relaxed, at 0 K", "program": "dft", "known_error": "In our tests of r²SCAN on semiconductors and insulators without moments, the bulk modulus was typically 6% from the measured one (167 crystals), and the shear modulus 4%, mostly too high (57)."}, "notes": ["The constants are the independent ones, in Voigt's notation, with x along a and y in the plane of a and b.", "The first three moduli are a polycrystal's, as Hill's means of Reuss's and Voigt's bounds, and they give the sound speeds and the Debye temperature. The hydrostatic bulk modulus is a single crystal's, in the limit of zero pressure. The minimum conductivity is Cahill's estimate of what vibrations alone would carry in the same solid fully disordered, at high temperature, and isn't the crystal's.", "An elastically stable crystal can still have unstable vibrations.", "The remaining notes are on the crystal's structure and ground state.", "The gap of a halide in r²SCAN is typically 25 to 35% too narrow, by our tests."], "structure": {"cell": {"a": 7.341, "c": 7.107}, "sites": [["Ba", "3a", 0, 0, 0], ["Ge", "3b", 0, 0, 0.5], ["F", "18h", 0.1137, 0.8863, 0.6515]], "relaxed_in": "r²SCAN", "starting_structure": "a measured one from the Crystallography Open Database"}, "values": {"bulk_modulus_GPa": 59.9, "shear_modulus_GPa": 27.6, "young_modulus_GPa": 71.9, "poisson_ratio": 0.3, "elastically_stable": true, "elastic_constants_GPa": {"C11": 104, "C12": 43.0, "C13": 29.2, "C33": 128, "C44": 18.8, "C14": 0.3}, "density_g_per_cm3": 4.87, "hydrostatic_bulk_modulus_GPa": 59.8, "bulk_modulus_bounds_GPa": [59.8, 59.9], "shear_modulus_bounds_GPa": [26.0, 29.3], "universal_anisotropy_index": 0.64, "bulk_over_shear_modulus": 2.17, "young_moduli_along_x_y_z_GPa": [83.9, 83.9, 117], "linear_compressibilities_along_x_y_z_per_TPa": [5.77, 5.77, 5.17], "longitudinal_sound_speed_km_per_s": 4.46, "transverse_sound_speed_km_per_s": 2.38, "mean_sound_speed_km_per_s": 2.66, "debye_temperature_K": 330, "minimum_lattice_thermal_conductivity_W_per_m_K": 0.89}, "measured": ["Measured: density 4.56 g/cm³."], "ground_state": {"method": "r²SCAN", "program": "dft", "energy_above_hull_meV_per_atom": 0, "magnetic_order": "none"}, "run_times": {"this_property": ["r²SCAN relaxation in a fixed cell for the elastic constants, 4 runs (8 atoms, 160 k-points): from 17 s to 18 s (both of those: 3 steps) on 4 vCPUs (AMD EPYC), summing to 71 s."]}}